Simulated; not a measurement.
{"material": "β-Al₁.₂₅In₀.₂₅Ga₀.₅O₃/β-Al₀.₇₅Ga₁.₂₅O₃ on β-Al₀.₇₅Ga₁.₂₅O₃(010)", "family": "junctions of β-Ga₂O₃'s alloys", "design": {"substrate": "beta-Al0.75Ga1.25O3", "face": "010", "first": "beta-Al1.25In0.25Ga0.5O3", "second": "beta-Al0.75Ga1.25O3"}, "junction": "β-Al₁.₂₅In₀.₂₅Ga₀.₅O₃/β-Al₀.₇₅Ga₁.₂₅O₃ on β-Al₀.₇₅Ga₁.₂₅O₃(010)", "structure": "β-gallia", "substrate": "β-Al₀.₇₅Ga₁.₂₅O₃", "face": "(010)", "method": {"program": "dft", "version": "0.2.0 for most permittivities and relaxations of superlattices", "settings": "PAW at 520 eV. Each layer is relaxed in r²SCAN as a strained bulk crystal. Its band edges are those of a dielectric-dependent hybrid, which is PBE0 with its share of exact exchange set once to the inverse of the layer's electronic permittivity in r²SCAN. r²SCAN adds the shifts from a finer k-mesh and from spin–orbit coupling. The potentials at the atoms of an r²SCAN superlattice line up the two layers, whose middles are held while the interfaces relax, and the barriers are the mean of its two interfaces'."}, "check_against_measurements": {"summary": "The barrier for electrons was compared with 10 measured junctions of β-(Al,Ga)₂O₃ on β-Ga₂O₃ (Bhuiyan et al., 2020, 2021 and 2023; Wakabayashi et al., 2018), each a valence offset from photoemission plus measured gaps, with up to 52% Al, which was rounded to eighths. Its mean error was 0.07 eV in a value and 0.12 eV in a change between two junctions, but nine of the ten come from one laboratory and are uncertain by 0.15 to 0.2 eV, and four are on (100), which isn't offered here since its calculated value depends by up to 0.2 eV on where the alloy's cell is cut. The barrier for holes, on which the type of alignment rests, failed its check, and the face's effect, alloys with In or more Al, other substrates and the gaps are unchecked.", "properties": {"barrier for electrons": {"bar": "met", "least_change_taken_as_resolved": "0.2 eV"}}, "failed": {"barrier for holes": "an error in a change of 0.133 eV, against a bar of 0.06 and 0.125 for predicting no change"}}, "warnings": "An alloy is one small ordered cell, the interfaces are undoped, and the atoms don't vibrate. Whether a layer could be grown, or would relax its strain, separate or take another structure, is untested.", "definitions": "The barrier for electrons is the second layer's conduction edge less the first's, and that for holes is the first's valence edge less the second's. Of the four methods, the last is the result, and the only one that the check against measurements speaks of. The substrate only sets the lattice in the plane. Strain is positive under tension, against a lattice that in an alloy is interpolated linearly between calculated ones.", "barriers_from_the_first_layer_into_the_second_eV": {"r²SCAN": {"electrons": 0.057, "holes": -0.051}, "HSE06": {"electrons": 0.106, "holes": -0.064}, "dielectric-dependent hybrid": {"electrons": 0.068, "holes": -0.159}, "that hybrid with spin–orbit coupling": {"electrons": 0.068, "holes": -0.159}}, "calculated_alignment": "between straddling and staggered, as one barrier is under 0.1 eV", "layers": [{"material": "β-Al₁.₂₅In₀.₂₅Ga₀.₅O₃", "is_an_ordered_model_of_an_alloy": true, "strains_along_the_cell_vectors_in_the_plane_percent": [-0.09, -0.58], "principal_strains_in_the_plane_percent": [-0.88, 0.03], "strain_along_the_growth_percent": 0.15, "mean_bonds_A": {"In–O": 2.121, "Al–O": 1.945, "Al–O in tetrahedra": 1.779, "Ga–O in tetrahedra": 1.833}, "electronic_permittivity_r2scan": 3.3, "share_of_exact_exchange": 0.303, "orbitals_of_the_edges_r2scan": {"valence": {"O 2p": 0.977, "Al 3p": 0.013}, "conduction": {"O 2s": 0.279, "O 2p": 0.116, "In 5s": 0.173, "In 5p": 0.008, "Al 3s": 0.151, "Al 3p": 0.015, "Ga 4s": 0.254}}, "gap_eV": {"r²SCAN": 3.683, "HSE06": 4.783, "dielectric-dependent hybrid": 6.064, "that hybrid with spin–orbit coupling": 6.064}, "structure_before_relaxing_A": {"symbols": ["O", "O", "O", "O", "O", "O", "O", "O", "O", "O", "O", "O", "In", "Al", "Al", "Al", "Al", "Al", "Ga", "Ga"], "cell": [[5.738, 0.0, 0.0], [-2.903396, 11.732079, 0.0], [0.0, 0.0, 3.012712]], "positions": [[0.15212, 1.935793, 0.0], [2.728206, 2.02965, 0.0], [0.034582, 5.819111, 0.0], [2.800022, 5.912968, 0.0], [0.106397, 9.70243, 0.0], [2.682484, 9.796286, 0.0], [4.25172, 0.046928, 1.506356], [1.558095, 3.83639, 1.506356], [4.134182, 3.930247, 1.506356], [-1.299578, 7.801833, 1.506356], [1.276508, 7.895689, 1.506356], [-1.417117, 11.685151, 1.506356], [2.949113, 3.988907, 0.0], [-0.114509, 7.743172, 0.0], [1.337189, 1.877133, 1.506356], [1.497415, 9.854947, 1.506356], [4.300404, 1.055887, 0.0], [-1.4658, 10.676192, 0.0], [-0.014102, 4.810153, 1.506356], [2.848706, 6.921927, 1.506356]]}, "structure_after_relaxing_A": {"symbols": ["O", "O", "O", "O", "O", "O", "O", "O", "O", "O", "O", "O", "In", "Al", "Al", "Al", "Al", "Al", "Ga", "Ga"], "cell": [[5.738, 0.0, 0.0], [-2.903396, 11.732079, 0.0], [0.0, 0.0, 3.009359]], "positions": [[0.128168, 1.694354, 0.0], [2.675326, 1.802478, 0.0], [0.091341, 5.979771, 0.0], [2.836083, 6.088399, 0.0], [0.086294, 9.755373, 0.0], [2.646262, 9.857494, 0.0], [4.22984, 0.020137, 1.504679], [1.421204, 3.680415, 1.504679], [4.332493, 3.862575, 1.504679], [-1.203982, 7.898505, 1.504679], [1.261376, 8.031637, 1.504679], [-1.462666, 11.563083, 1.504679], [2.930448, 3.970641, 0.0], [-0.057504, 7.854624, 0.0], [1.268594, 1.69094, 1.504679], [1.465486, 9.925133, 1.504679], [4.263404, 0.949114, 0.0], [-1.496458, 10.640617, 0.0], [0.044042, 4.923996, 1.504679], [2.886288, 7.131509, 1.504679]]}}, {"material": "β-Al₀.₇₅Ga₁.₂₅O₃", "is_an_ordered_model_of_an_alloy": true, "strains_along_the_cell_vectors_in_the_plane_percent": [0.0, 0.0], "principal_strains_in_the_plane_percent": [-0.0, 0.0], "strain_along_the_growth_percent": -0.58, "mean_bonds_A": {"Al–O": 1.932, "Ga–O": 1.984, "Ga–O in tetrahedra": 1.841}, "electronic_permittivity_r2scan": 3.44, "share_of_exact_exchange": 0.29, "orbitals_of_the_edges_r2scan": {"valence": {"O 2p": 0.985, "Ga 3d": 0.005}, "conduction": {"O 2s": 0.309, "O 2p": 0.053, "Al 3s": 0.129, "Ga 4s": 0.496, "Ga 4p": 0.012}}, "gap_eV": {"r²SCAN": 3.689, "HSE06": 4.825, "dielectric-dependent hybrid": 5.972, "that hybrid with spin–orbit coupling": 5.973}, "structure_before_relaxing_A": {"symbols": ["O", "O", "O", "O", "O", "O", "O", "O", "O", "O", "O", "O", "Al", "Al", "Al", "Ga", "Ga", "Ga", "Ga", "Ga"], "cell": [[5.738, 0.0, 0.0], [-2.903396, 11.732079, 0.0], [0.0, 0.0, 2.991]], "positions": [[0.15212, 1.935793, 0.0], [2.728206, 2.02965, 0.0], [0.034582, 5.819111, 0.0], [2.800022, 5.912968, 0.0], [0.106397, 9.70243, 0.0], [2.682484, 9.796286, 0.0], [4.25172, 0.046928, 1.4955], [1.558095, 3.83639, 1.4955], [4.134182, 3.930247, 1.4955], [-1.299578, 7.801833, 1.4955], [1.276508, 7.895689, 1.4955], [-1.417117, 11.685151, 1.4955], [2.949113, 3.988907, 0.0], [-0.114509, 7.743172, 0.0], [1.337189, 1.877133, 1.4955], [1.497415, 9.854947, 1.4955], [4.300404, 1.055887, 0.0], [-1.4658, 10.676192, 0.0], [-0.014102, 4.810153, 1.4955], [2.848706, 6.921927, 1.4955]]}, "structure_after_relaxing_A": {"symbols": ["O", "O", "O", "O", "O", "O", "O", "O", "O", "O", "O", "O", "Al", "Al", "Al", "Ga", "Ga", "Ga", "Ga", "Ga"], "cell": [[5.738, 0.0, 0.0], [-2.903396, 11.732079, 0.0], [0.0, 0.0, 2.973587]], "positions": [[0.208004, 1.953868, 0.0], [2.710891, 2.075685, 0.0], [0.019542, 5.85516, 0.0], [2.798989, 5.834285, 0.0], [0.080509, 9.649936, 0.0], [2.70541, 9.78351, 0.0], [4.257364, 0.053898, 1.486793], [1.571164, 3.815975, 1.486793], [4.086894, 3.926455, 1.486793], [-1.266184, 7.754303, 1.486793], [1.24166, 7.859703, 1.486793], [-1.412066, 11.775427, 1.486793], [2.919724, 3.990357, 0.0], [-0.10968, 7.711602, 0.0], [1.368629, 1.90306, 1.486793], [1.4819, 9.856323, 1.486793], [4.317412, 1.122059, 0.0], [-1.453386, 10.705687, 0.0], [-0.030738, 4.787496, 1.486793], [2.850003, 6.906006, 1.486793]]}}], "superlattice": {"thicknesses_A": {"β-Al₀.₇₅Ga₁.₂₅O₃": 10.4, "β-Al₁.₂₅In₀.₂₅Ga₀.₅O₃": 10.5}, "atoms_held": [2, 5, 9, 12, 16, 19, 22, 25, 29, 32, 36, 39, 44, 47, 50, 53, 58, 61, 64, 67, 71, 74, 78, 81, 85, 88, 93, 96, 100, 103, 107, 110, 113, 116, 121, 124, 127, 130, 135, 138], "structure_before_relaxing_A": {"symbols": ["O", "O", "O", "O", "O", "O", "O", "O", "O", "O", "O", "O", "O", "O", "O", "O", "O", "O", "O", "O", "O", "O", "O", "O", "O", "O", "O", "O", "O", "O", "O", "O", "O", "O", "O", "O", "O", "O", "O", "O", "O", "O", "Al", "Al", "Al", "Al", "Al", "Al", "Al", "Al", "Al", "Al", "Ga", "Ga", "Ga", "Ga", "Ga", "Ga", "Ga", "Ga", "Ga", "Ga", "Ga", "Ga", "Ga", "Ga", "Ga", "Ga", "Ga", "Ga", "O", "O", "O", "O", "O", "O", "O", "O", "O", "O", "O", "O", "O", "O", "O", "O", "O", "O", "O", "O", "O", "O", "O", "O", "O", "O", "O", "O", "O", "O", "O", "O", "O", "O", "O", "O", "O", "O", "O", "O", "O", "O", "In", "In", "In", "Al", "Al", "Al", "Al", "Al", "Al", "Al", "Al", "Al", "Al", "Al", "Al", "Al", "Al", "Al", "Al", "Al", "Al", "Ga", "Ga", "Ga", "Ga", "Ga", "Ga", "Ga"], "cell": [[5.738, 0.0, 0.0], [-2.903396, 11.732079, 0.0], [0.0, 0.0, 20.940311]], "positions": [[0.208004, 1.953868, 0.0], [0.208004, 1.953868, 2.973587], [0.208004, 1.953868, 5.947174], [0.208004, 1.953868, 8.920761], [2.710891, 2.075685, 2.973587], [2.710891, 2.075685, 5.947174], [2.710891, 2.075685, 8.920761], [0.019542, 5.85516, 0.0], [0.019542, 5.85516, 2.973587], [0.019542, 5.85516, 5.947174], [0.019542, 5.85516, 8.920761], [2.798989, 5.834285, 2.973587], [2.798989, 5.834285, 5.947174], [2.798989, 5.834285, 8.920761], [0.080509, 9.649936, 0.0], [0.080509, 9.649936, 2.973587], [0.080509, 9.649936, 5.947174], [0.080509, 9.649936, 8.920761], [2.70541, 9.78351, 2.973587], [2.70541, 9.78351, 5.947174], [2.70541, 9.78351, 8.920761], [4.257364, 0.053898, 1.486793], [4.257364, 0.053898, 4.46038], [4.257364, 0.053898, 7.433967], [1.571164, 3.815975, 1.486793], [1.571164, 3.815975, 4.46038], [1.571164, 3.815975, 7.433967], [1.571164, 3.815975, 10.407554], [4.086894, 3.926455, 1.486793], [4.086894, 3.926455, 4.46038], [4.086894, 3.926455, 7.433967], [-1.266184, 7.754303, 1.486793], [-1.266184, 7.754303, 4.46038], [-1.266184, 7.754303, 7.433967], [-1.266184, 7.754303, 10.407554], [1.24166, 7.859703, 1.486793], [1.24166, 7.859703, 4.46038], [1.24166, 7.859703, 7.433967], [1.49133, 0.043348, 1.486793], [1.49133, 0.043348, 4.46038], [1.49133, 0.043348, 7.433967], [1.49133, 0.043348, 10.407554], [2.919724, 3.990357, 0.0], [2.919724, 3.990357, 2.973587], [2.919724, 3.990357, 5.947174], [2.919724, 3.990357, 8.920761], [-0.10968, 7.711602, 2.973587], [-0.10968, 7.711602, 5.947174], [-0.10968, 7.711602, 8.920761], [1.368629, 1.90306, 1.486793], [1.368629, 1.90306, 4.46038], [1.368629, 1.90306, 7.433967], [1.4819, 9.856323, 1.486793], [1.4819, 9.856323, 4.46038], [1.4819, 9.856323, 7.433967], [1.4819, 9.856323, 10.407554], [4.317412, 1.122059, 0.0], [4.317412, 1.122059, 2.973587], [4.317412, 1.122059, 5.947174], [4.317412, 1.122059, 8.920761], [-1.453386, 10.705687, 2.973587], [-1.453386, 10.705687, 5.947174], [-1.453386, 10.705687, 8.920761], [-0.030738, 4.787496, 1.486793], [-0.030738, 4.787496, 4.46038], [-0.030738, 4.787496, 7.433967], [2.850003, 6.906006, 1.486793], [2.850003, 6.906006, 4.46038], [2.850003, 6.906006, 7.433967], [2.850003, 6.906006, 10.407554], [0.128168, 1.694354, 11.912234], [0.128168, 1.694354, 14.921593], [0.128168, 1.694354, 17.930952], [2.675326, 1.802478, 11.912234], [2.675326, 1.802478, 14.921593], [2.675326, 1.802478, 17.930952], [2.675326, 1.802478, 0.0], [0.091341, 5.979771, 11.912234], [0.091341, 5.979771, 14.921593], [0.091341, 5.979771, 17.930952], [2.836083, 6.088399, 11.912234], [2.836083, 6.088399, 14.921593], [2.836083, 6.088399, 17.930952], [2.836083, 6.088399, 0.0], [0.086294, 9.755373, 11.912234], [0.086294, 9.755373, 14.921593], [0.086294, 9.755373, 17.930952], [2.646262, 9.857494, 11.912234], [2.646262, 9.857494, 14.921593], [2.646262, 9.857494, 17.930952], [2.646262, 9.857494, 0.0], [4.22984, 0.020137, 10.407554], [4.22984, 0.020137, 13.416913], [4.22984, 0.020137, 16.426272], [4.22984, 0.020137, 19.435631], [1.421204, 3.680415, 13.416913], [1.421204, 3.680415, 16.426272], [1.421204, 3.680415, 19.435631], [4.332493, 3.862575, 10.407554], [4.332493, 3.862575, 13.416913], [4.332493, 3.862575, 16.426272], [4.332493, 3.862575, 19.435631], [-1.203982, 7.898505, 13.416913], [-1.203982, 7.898505, 16.426272], [-1.203982, 7.898505, 19.435631], [1.261376, 8.031637, 10.407554], [1.261376, 8.031637, 13.416913], [1.261376, 8.031637, 16.426272], [1.261376, 8.031637, 19.435631], [-1.462666, 11.563083, 13.416913], [-1.462666, 11.563083, 16.426272], [-1.462666, 11.563083, 19.435631], [2.930448, 3.970641, 11.912234], [2.930448, 3.970641, 14.921593], [2.930448, 3.970641, 17.930952], [-0.057504, 7.854624, 11.912234], [-0.057504, 7.854624, 14.921593], [-0.057504, 7.854624, 17.930952], [-0.057504, 7.854624, 0.0], [1.268594, 1.69094, 10.407554], [1.268594, 1.69094, 13.416913], [1.268594, 1.69094, 16.426272], [1.268594, 1.69094, 19.435631], [1.465486, 9.925133, 13.416913], [1.465486, 9.925133, 16.426272], [1.465486, 9.925133, 19.435631], [4.263404, 0.949114, 11.912234], [4.263404, 0.949114, 14.921593], [4.263404, 0.949114, 17.930952], [-1.496458, 10.640617, 11.912234], [-1.496458, 10.640617, 14.921593], [-1.496458, 10.640617, 17.930952], [-1.496458, 10.640617, 0.0], [0.044042, 4.923996, 10.407554], [0.044042, 4.923996, 13.416913], [0.044042, 4.923996, 16.426272], [0.044042, 4.923996, 19.435631], [2.886288, 7.131509, 13.416913], [2.886288, 7.131509, 16.426272], [2.886288, 7.131509, 19.435631]]}, "structure_after_relaxing_A": {"symbols": ["O", "O", "O", "O", "O", "O", "O", "O", "O", "O", "O", "O", "O", "O", "O", "O", "O", "O", "O", "O", "O", "O", "O", "O", "O", "O", "O", "O", "O", "O", "O", "O", "O", "O", "O", "O", "O", "O", "O", "O", "O", "O", "Al", "Al", "Al", "Al", "Al", "Al", "Al", "Al", "Al", "Al", "Ga", "Ga", "Ga", "Ga", "Ga", "Ga", "Ga", "Ga", "Ga", "Ga", "Ga", "Ga", "Ga", "Ga", "Ga", "Ga", "Ga", "Ga", "O", "O", "O", "O", "O", "O", "O", "O", "O", "O", "O", "O", "O", "O", "O", "O", "O", "O", "O", "O", "O", "O", "O", "O", "O", "O", "O", "O", "O", "O", "O", "O", "O", "O", "O", "O", "O", "O", "O", "O", "O", "O", "In", "In", "In", "Al", "Al", "Al", "Al", "Al", "Al", "Al", "Al", "Al", "Al", "Al", "Al", "Al", "Al", "Al", "Al", "Al", "Al", "Ga", "Ga", "Ga", "Ga", "Ga", "Ga", "Ga"], "cell": [[5.738, 0.0, 0.0], [-2.903396, 11.732079, 0.0], [0.0, 0.0, 20.940311]], "positions": [[0.203003, 1.84458, -0.017618], [0.217377, 1.921086, 2.956943], [0.208004, 1.953868, 5.947174], [0.217689, 1.854889, 8.924847], [2.706766, 2.063869, 2.963557], [2.710891, 2.075685, 5.947174], [2.702214, 2.038661, 8.909496], [0.042938, 5.926452, 0.014917], [0.018981, 5.867492, 2.972621], [0.019542, 5.85516, 5.947174], [0.042679, 5.914161, 8.897401], [2.787372, 5.840046, 2.965224], [2.798989, 5.834285, 5.947174], [2.798075, 5.852189, 8.94569], [0.052174, 9.709179, -0.049534], [0.082537, 9.651824, 2.972524], [0.080509, 9.649936, 5.947174], [0.089204, 9.669968, 8.914564], [2.701097, 9.793646, 2.959611], [2.70541, 9.78351, 5.947174], [2.691508, 9.779712, 8.94432], [4.237505, 0.047174, 1.477629], [4.257364, 0.053898, 4.46038], [4.257441, 0.051408, 7.434567], [1.554778, 3.80271, 1.480117], [1.571164, 3.815975, 4.46038], [1.563206, 3.811173, 7.431418], [1.504662, 3.750755, 10.291607], [4.080261, 3.946303, 1.519377], [4.086894, 3.926455, 4.46038], [4.087061, 3.936484, 7.399114], [-1.275738, 7.784736, 1.478796], [-1.266184, 7.754303, 4.46038], [-1.272698, 7.768116, 7.431252], [-1.244082, 7.826142, 10.407542], [1.24914, 7.895377, 1.461296], [1.24166, 7.859703, 4.46038], [1.244803, 7.869684, 7.43075], [1.480711, -0.034454, 1.406716], [1.49133, 0.043348, 4.46038], [1.49499, 0.020484, 7.442578], [1.46068, -0.071176, 10.487661], [2.90369, 3.970259, 0.060913], [2.912301, 3.985523, 2.984614], [2.919724, 3.990357, 5.947174], [2.90844, 3.971237, 8.851754], [-0.1134, 7.730539, 2.973377], [-0.10968, 7.711602, 5.947174], [-0.100864, 7.760753, 8.907905], [1.362534, 1.845376, 1.460013], [1.368629, 1.90306, 4.46038], [1.365658, 1.872848, 7.441653], [1.497292, 9.873828, 1.447802], [1.4819, 9.856323, 4.46038], [1.483204, 9.86578, 7.4364], [1.485908, 9.893649, 10.453795], [4.293525, 1.065157, -0.046655], [4.315693, 1.111132, 2.963737], [4.317412, 1.122059, 5.947174], [4.302056, 1.094551, 8.943426], [-1.45047, 10.709364, 2.955883], [-1.453386, 10.705687, 5.947174], [-1.461823, 10.690077, 8.938109], [-0.035602, 4.809051, 1.478273], [-0.030738, 4.787496, 4.46038], [-0.033915, 4.801025, 7.438271], [2.848173, 6.909775, 1.476042], [2.850003, 6.906006, 4.46038], [2.848238, 6.908288, 7.435021], [2.863545, 7.008766, 10.383691], [0.133224, 1.787316, 11.91858], [0.128168, 1.694354, 14.921593], [0.127478, 1.751801, 17.939642], [2.690519, 1.848288, 11.917623], [2.675326, 1.802478, 14.921593], [2.685788, 1.828867, 17.935187], [2.700203, 2.031102, -0.003018], [0.038298, 5.907688, 11.889758], [0.091341, 5.979771, 14.921593], [0.04695, 5.923241, 17.964409], [2.809331, 6.07067, 11.946869], [2.836083, 6.088399, 14.921593], [2.80804, 6.068755, 17.904493], [2.790843, 5.858244, -0.037316], [0.061687, 9.721652, 11.950428], [0.086294, 9.755373, 14.921593], [0.074354, 9.734072, 17.94769], [2.686348, 9.84012, 11.99345], [2.646262, 9.857494, 14.921593], [2.648248, 9.865044, 17.918682], [2.687495, 9.859694, -0.092442], [4.24163, 0.06342, 10.463214], [4.235287, 0.025219, 13.41633], [4.22984, 0.020137, 16.426272], [4.228328, 0.008607, 19.386491], [1.442866, 3.688651, 13.402411], [1.421204, 3.680415, 16.426272], [1.497456, 3.744393, 19.552008], [4.202363, 3.894273, 10.182866], [4.328565, 3.844781, 13.396808], [4.332493, 3.862575, 16.426272], [4.192959, 3.90344, 19.658637], [-1.202355, 7.873407, 13.422414], [-1.203982, 7.898505, 16.426272], [-1.242819, 7.82328, 19.439706], [1.238728, 7.92033, 10.425189], [1.250447, 8.016884, 13.424799], [1.261376, 8.031637, 16.426272], [1.256809, 7.98244, 19.434116], [-1.454427, 11.595623, 13.433624], [-1.462666, 11.563083, 16.426272], [-1.441091, 11.630565, 19.418776], [2.962722, 3.995599, 11.852659], [2.930448, 3.970641, 14.921593], [2.954339, 3.982538, 17.982506], [-0.08433, 7.796879, 11.905626], [-0.057504, 7.854624, 14.921593], [-0.077256, 7.81517, 17.948701], [-0.101207, 7.783477, -0.001973], [1.319871, 1.794568, 10.437817], [1.281028, 1.727479, 13.430065], [1.268594, 1.69094, 16.426272], [1.316807, 1.772708, 19.422651], [1.457399, 9.913987, 13.436062], [1.465486, 9.925133, 16.426272], [1.460656, 9.894995, 19.406856], [4.283447, 1.001928, 11.947593], [4.263404, 0.949114, 14.921593], [4.274974, 0.967052, 17.914445], [-1.48027, 10.660266, 11.945925], [-1.496458, 10.640617, 14.921593], [-1.494276, 10.649139, 17.938269], [-1.476625, 10.676088, -0.040883], [0.005717, 4.848099, 10.372907], [0.047394, 4.905959, 13.424889], [0.044042, 4.923996, 16.426272], [0.002343, 4.852954, 19.481347], [2.87952, 7.134982, 13.424658], [2.886288, 7.131509, 16.426272], [2.856257, 7.017864, 19.464716]]}}, "run_times": ["r²SCAN relaxation of a strained layer in the DFT code, 2 runs (20 atoms): 28 to 46 s each on 16 vCPUs (AMD EPYC, Intel Xeon).", "r²SCAN bands and permittivity of a strained layer in the DFT code, 2 runs (20 atoms): 78 to 111 s each on 16 vCPUs (AMD EPYC, Intel Xeon).", "r²SCAN, HSE06, dielectric-dependent hybrid and spin–orbit levels of a strained layer in the DFT code, 2 runs (20 atoms): 82 to 85 s each on 16 vCPUs (AMD EPYC).", "r²SCAN relaxation of the superlattice (140 atoms): 111 s on 16 vCPUs (AMD EPYC)."]}